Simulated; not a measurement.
{"formula": "ScAu2Ga", "space_group": "P6_3/mmc", "property": "orbital make-up of the electronic states", "method": {"name": "r²SCAN, with Löwdin's projections of the states", "program": "our DFT code", "known_error": "In our tests on 61 crystals, our DFT code and VASP agreed within 0.05 eV on a centre and 1 point on a share nine times in ten, but another choice of orbitals often changes a share by 10 to 60% of itself, and typically moves a centre by 0.1 eV, or by 0.3 for an early metal's d and 0.7 for a metal's p."}, "notes": ["Our DFT code projects the states on free atoms' orbitals, made orthogonal by Löwdin's method, and our own script averages over energy, so counts and shares are approximate.", "A shell's centre is the mean energy of the middle 80% of its filled states, over all its element's atoms, and its marks are the means around their 10% and 90% points. Its count includes its share of the bonds, so a formally empty shell has one too.", "Energies are from the Fermi level, and states are counted down to −12 eV, or −17 for Sc 3d, Ga 4s and Ga 4p. A shell may have gaps between its marks, so its centre is a mean and needn't be a level. Weight in a distant band can pull a mark far out, and the centre too.", "Densities of states are of both spins, and are converged to about 5%, except beside narrow peaks and in dips. Those at the Fermi level are averaged over about 0.1 eV, so beside a steep edge they take in its tail.", "The rest of the states lies in shells that aren't named, such as most elements' outer s, or in no orbital, as between the atoms. Most metals' empty p shells aren't projected on, so their neighbours' counts and shares take in part of that weight.", "The d shell of Sc is wide enough to take in part of the neighbours' states, so its weight in the filled states and at the Fermi level can be too high.", "These states are calculated without spin–orbit coupling, which would split Au 5d."], "structure": {"cell": {"a": 4.434, "c": 8.66}, "sites": [["Sc", "2c", "1/3", "2/3", 0.25], ["Au", "4f", "1/3", "2/3", 0.589], ["Ga", "2a", 0, 0, 0]], "relaxed_in": "r²SCAN", "starting_structure": "a calculated one from the Alexandria database"}, "values": {"filled_shells": {"Sc 3d": {"electrons_per_atom": 1.8, "centre_eV": -2.64, "lower_mark_eV": -6.8, "upper_mark_eV": -0.3}, "Au 5d": {"electrons_per_atom": 9.6, "centre_eV": -5.51, "lower_mark_eV": -6.8, "upper_mark_eV": -3.9}, "Ga 4s": {"electrons_per_atom": 1.4, "centre_eV": -7.04, "lower_mark_eV": -9.6, "upper_mark_eV": -2.1}, "Ga 4p": {"electrons_per_atom": 2.7, "centre_eV": -3.62, "lower_mark_eV": -7.3, "upper_mark_eV": -0.7}}, "states_at_the_fermi_level_per_eV_per_atom": 0.52, "mean_states_per_eV_per_atom_in_ranges_from_the_fermi_level": {"−1.5 to 0 eV": 0.39, "−0.3 to 0 eV": 0.37, "0 to 0.3 eV": 0.58, "0 to 1.5 eV": 0.46}, "shares_at_the_fermi_level_percent": {"Sc 3d": 47, "Ga 4p": 28, "Au 5d": 13, "Ga 4s": 2, "the rest": 10}, "states_at_the_fermi_level_per_eV_per_atom_of_its_element": {"Sc 3d": 0.98, "Au 5d": 0.14, "Ga 4s": 0.037, "Ga 4p": 0.58}}, "ground_state": {"method": "r²SCAN", "program": "our DFT code", "energy_above_hull_meV_per_atom": 37, "magnetic_order": "none"}, "notes_on_the_results": {"notes": ["Within 1.5 eV of the Fermi level the density of states, per eV and atom and averaged over about 0.1 eV, is highest (1.16) at the upper end of that range. Within 1.5 eV of the Fermi level it is lowest (0.19) at −0.40 eV."]}, "run_times": {"this_property": ["Our DFT code, r²SCAN single point with density of states (8 atoms, 324 k-points, 2,312-point k-mesh for the density of states): 74 s on 4 vCPUs (Intel Xeon)."]}}